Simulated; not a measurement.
{"fragment": "MoOCl4", "formula": "MoOCl4", "covered_by": "O*, 15 in the cell, or 12.1 a nm²", "face": "tetragonal MoSi₂(112)", "about": "Part of a network of reactions for the thermal atomic layer deposition of MoSi2 on itself. The slab was cut from the crystal at rev-vdW-DF2's lattice (a = 3.215, c = 7.867 Å), and is 8.3 Å thick, with its lowest 57% of atoms held and Si outermost. In rev-vdW-DF2 it had the lowest surface energy of 19 endings of 9 low-index faces that aren't polar, each in its smallest cell, at chemical potentials midway between those of the film's equilibria with its two neighbouring solids. In rev-vdW-DF2's tests of this slab with Cl, CO and an adatom, a finer k-mesh than the energies' moved an energy of adsorption by up to 0.02 eV (1.8%), a wider cell (where the site was the same) by 0.03 eV (2.3%), and more held layers by 0.09 eV (7.4%), where the percentages are of those energies' mean size. Its outer atoms shift off their symmetric places, in patterns that lie within 0.02 eV a cell of one another. The film is taken to be this form of the crystal, though it may grow in another, or be amorphous.", "method": "Plane-wave PAW DFT in our DFT code. rev-vdW-DF2 made the structures and vibrations, from starts that learned potentials proposed, and r²SCAN+rVV10, optB88-vdW and RPBE are single points on those structures. optB88-vdW is close kin to rev-vdW-DF2, so their agreement shows little. RPBE has no dispersion, so it binds large fragments too weakly, to the slab and to each other. A star marks what is adsorbed. Energies are electronic, with no zero-point energy unless they say so. PET-MAD ran with D3 dispersion. The slab is Mo24Si60, with its lowest 48 atoms held, in a cell of 1.24 nm² by 27.5 Å, with a dipole correction. Its k-mesh is 2×2 shifted for structures and 3×3 for energies, which are extrapolated from a Gaussian smearing of 0.2 eV. Each energy had a search for lower electronic states. rev-vdW-DF2's also tested for a magnet, and the other methods have spin only where it found one. In a bond or a structure the slab's atoms are marked (s) and the layer's (l), and z is from the slab's highest atom under the layer alone. Atoms count as bonded within 1.22 times the sum of their covalent radii plus 0.1 Å, and hollows of different stacking aren't told apart. Wavenumbers are with the slab held still, so by the reduced mass the stretch of a bond to one of its atoms is too low, by up to about half where that atom is much the lighter. The layer is held still too, so the stretch of a heavy atom's bond to one of its light atoms can be several times too low. The layer's copies are spectators, and whatever the equation names is added to them. Every structure has that same count, which stay whole on the slab but are arranged anew, and its energy is taken against the layer alone, as its own search arranged it, which needn't be the lowest way. What is added can squeeze the spectators into the rest of a small cell, which can cost more than on a wide face at this coverage. Only a metal atom that is added, bare or in a complex, may bond to spectators, and not if one of its ligands is their like. Any other bond to one counts as another species, and so as another step. Whether such a layer would form, or last at a process's temperature, isn't tested here.", "the_layer_alone_in_rev-vdW-DF2": {"copies_by_their_bonds": {"O to 2 Si": 9, "O to 1 Mo and 2 Si": 6}, "it_rebuilds_the_face": "It moves atoms of the slab by up to about 1.5 Å."}, "known_errors": ["Against 9 binding energies of H, O and small molecules on Ru, Rh and Ir, derived from measurements, the mean absolute error was 0.33 eV (29% of the mean size) in rev-vdW-DF2, 0.49 (43%) in r²SCAN+rVV10, 0.33 (29%) in optB88-vdW and 0.29 (25%) in RPBE. In rev-vdW-DF2, all of them were too strong. RPBE's error is mostly that of NH₃ and two alkanes, which it binds too weakly or not at all. In rev-vdW-DF2, 7 differences between them of over 0.2 eV (0.61 on average) were 25% off, and 100% had the right sign. So rev-vdW-DF2 missed our pass mark (0.2 eV and 25%, with differences under 50% off and 85% right in sign). Trends between faces are barely tested. No measured case had a halogen, a precursor or a large ligand, or was on Mo or a compound.", "In all 26 whole reactions that were checked against tabulated enthalpies (of metal halides, carbonyls and RuO₄), all four methods put the way from the gaseous precursor to the film too far uphill, by a mean 1.6 to 1.9 eV a molecule (47% to 57% of the mean size). Their spread doesn't show this error, and how it's shared among the steps is unknown.", "That check is of clean faces. Among spectators only two values were checked, water's binding among O on Ru and CO's barrier to burning among O on Rh (with 0.44 of a layer, against the measured 0.5), and the mean absolute error was 0.18 eV (20% of the mean size) in rev-vdW-DF2, 0.33 (37%) in r²SCAN+rVV10, 0.18 (21%) in optB88-vdW and 0.27 (30%) in RPBE. These are too few for a pass.", "A lower arrangement may exist. A fragment that is no step's reactant has seldom had such a start.", "Of 161 random states and tops on covered faces, a search twice as long from another seed found one lower by over 0.1 eV for 29 (18%), by 1.12 eV at most, and only a higher one for 25. It found one for 1 of the 2 that had none.", "In 14 random cases with no spin in the narrower cells, VASP's r²SCAN+rVV10 gave the saddles' heights over their two ends within 0.008 eV of this program's on average (1.0% of their mean size), and 0.04 eV at worst."], "search": "The learned potential PET-MAD relaxed 56 starts, and then 72 changes to the lowest. The starts brought the free molecule down onto the layer or into a hole in it, or took its poses from the clean face, so a lower form may lie behind a barrier. Some were set aside, as it bonded to a spectator (12 starts); it broke up (6 starts); one of the slab's atoms left its site (3 starts). Another learned potential relaxed the lowest again. DFT relaxed 4 of the proposed structures.", "reaction": "MoOCl4(g) → MoOCl4*", "its_energy_eV": {"covered": {"rev-vdW-DF2": -1.84, "r²SCAN+rVV10": -2.37, "optB88-vdW": -2.14, "RPBE": -0.71, "range": "1.66 eV, 94% of their mean size (0.53 eV without RPBE)", "signs": "agree"}, "clean": {"rev-vdW-DF2": -2.91, "r²SCAN+rVV10": -3.27, "optB88-vdW": -2.97, "RPBE": -1.55}}, "rise_from_the_clean_face_eV": {"rev-vdW-DF2": 1.07, "r²SCAN+rVV10": 0.9, "optB88-vdW": 0.83, "RPBE": 0.84, "range": "0.24 eV, 26% of their mean size (0.24 eV without RPBE)", "signs": "agree"}, "in_rev-vdW-DF2": {"bonded": "Cl to 1 Si; O to 1 Si", "bonded_on_the_clean_face": "Mo to 1 Mo and 1 Si; Cl to 1 Si (×3)", "bonds_to_the_slab_Å": {"Cl2–Si(s)": [2.23], "O6–Si(s)": [1.69]}, "own_bonds_Å": {"Mo1–Cl2": 2.62, "Mo1–Cl3": 2.27, "Mo1–Cl4": 2.25, "Mo1–Cl5": 2.24, "Mo1–O6": 1.82}, "bader_charge_e": -1.11, "bader_charges_e": {"Mo1": 1.99, "Cl2": -0.65, "Cl3": -0.41, "Cl4": -0.4, "Cl5": -0.39, "O6": -1.24}, "work_function_eV": {"the_layer_alone": 5.82, "with_it": 5.94}, "moment_of_the_cell_μB": 1.37, "to_the_nearest_spectators_Å": ["O6–O(l) 2.64", "O6–O(l) 2.66", "Cl2–O(l) 2.84"], "structure_Å": "Mo1 0.00 0.00 3.04; Cl2 2.24 -0.82 1.95; Cl3 -1.94 0.63 4.03; Cl4 0.39 -1.72 4.43; Cl5 1.07 1.92 3.50; O6 -0.71 -0.22 1.38; Si(s) 3.08 -0.38 -0.07; Si(s) -0.97 -0.55 -0.26; O(l) -2.73 -0.38 -0.31; O(l) -1.11 -2.28 -0.25; O(l) 4.47 0.27 0.57"}, "notes": ["MoOCl4* is bound differently on the clean face (Mo to 1 Mo and 1 Si; Cl to 1 Si (×3)), so the two faces' values are of unlike states."], "doubts": ["Some of these results are doubtful; see the notes after them."], "notes_on_the_results": {"doubts": ["MoOCl4*, with the layer, moves an atom of the slab by about 1.47 Å, so it doesn't simply lie on the face as that was cut.", "In rev-vdW-DF2 1 of 4 starts of MoOCl4* didn't stay as they were. The lowest of those bonded to a spectator, or changed or pushed off one, 0.48 eV above the given state.", "On PET-MAD 12 of 56 starts of MoOCl4* broke up, so it may split where it reaches the slab, as most of those starts put it in a ready hole in the layer. Its state is only the lowest that stayed whole.", "MoOCl4* on the clean face moves distant atoms of the slab by up to 0.46 Å, so its energy may include a change of the face itself.", "On PET-MAD 17 of 64 starts of MoOCl4* on the clean face broke up, so it may split as it lands. Its state is only the lowest that stayed whole."]}, "run_times": ["a search for a fragment's layers with the learned potential PET-MAD (105 atoms): 2,355 s on 16 vCPUs (AMD EPYC).", "anneals by molecular dynamics, and relaxations with a learned potential, and not DFT (99 atoms): 109 s on one shared H100.", "relaxations with a learned potential, and not DFT, 2 runs (99 to 105 atoms): 1 to 2 s each on one shared H100.", "rev-vdW-DF2 relaxation of a slab in our DFT code, 9 runs (99 to 105 atoms): 55 to 936 s each on 16 vCPUs (AMD EPYC, Intel Xeon).", "rev-vdW-DF2 single point on a slab in our DFT code, with a search for lower electronic states, 3 runs (99 atoms): 34 to 382 s each on 16 vCPUs (AMD EPYC).", "a search for a fragment's poses with the learned potential PET-MAD (90 atoms): 503 s on 16 vCPUs (AMD EPYC).", "a search for a fragment's poses among spectators with the learned potential PET-MAD (105 atoms): 1,432 s on 16 vCPUs (Intel Xeon).", "r²SCAN+rVV10 single point on a slab in our DFT code, with a search for lower electronic states (99 atoms): 184 s on 16 vCPUs (AMD EPYC).", "optB88-vdW single point on a slab in our DFT code, with a search for lower electronic states (99 atoms): 73 s on 16 vCPUs (AMD EPYC).", "RPBE single point on a slab in our DFT code, with a search for lower electronic states (99 atoms): 50 s on 16 vCPUs (AMD EPYC).", "rev-vdW-DF2 single point on a slab in our DFT code, with a search for lower electronic states (105 atoms): 541 s on 32 vCPUs (Intel Xeon).", "rev-vdW-DF2 force constants of an adsorbate by finite differences in our DFT code (105 atoms): 1,170 s on 16 vCPUs (Intel Xeon).", "r²SCAN+rVV10 single point on a slab in our DFT code, with a search for lower electronic states (105 atoms): 1,173 s on 32 vCPUs (Intel Xeon).", "optB88-vdW single point on a slab in our DFT code, with a search for lower electronic states (105 atoms): 292 s on 32 vCPUs (Intel Xeon).", "RPBE single point on a slab in our DFT code, with a search for lower electronic states (105 atoms): 245 s on 32 vCPUs (Intel Xeon)."]}